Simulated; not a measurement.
{"formula": "AgAl3", "space_group": "P-1", "property": "relaxed structure and formation energy", "method": {"name": "r²SCAN", "program": "dft", "known_error": "On alloys and other crystals with few anions or none in our tests, it missed measured formation enthalpies by 0.05 eV per atom and volumes by 1.5% on average. Its competing phases and elements may have used any of our builds. Put on one zero, their energies agreed within 0.13 meV per atom in nine of ten, but about one magnetic run in fifty ended in another state."}, "notes": ["The hull is built from a list of measured and predicted phases of these elements, in the same method. Most of those were relaxed by a learned potential and then loosely by DFT, which in a few left the potential's cell as it was.", "In our tests the cohesive energies of 22 transition metals missed by 0.4 eV per atom on average, and a compound carries its elements' errors in proportion.", "The states at the Fermi level are averaged over about 0.1 eV.", "A label such as Al1 counts that element's sites, in the structure's order.", "The formation energy is relative to fcc Ag and fcc Al."], "values": {"formation_energy_eV_per_atom": 0.029, "energy_above_hull_meV_per_atom": 51, "cohesive_energy_eV_per_atom": 3.38, "band_gap_eV": 0.0, "states_at_fermi_level_per_eV_per_atom": 0.32, "unenhanced_sommerfeld_coefficient_mJ_per_K2_per_mol_of_atoms": 0.76, "density_g_per_cm3": 4.79, "volume_Å3_per_atom": 16.37, "magnetic_order": "none", "dimensions_of_bonding": 3, "is_polar": false, "nearest_neighbours_Å": {"Ag–Al": 2.77, "Al–Al": 2.79}, "neighbours": {"Ag": "10 Al at 2.77 to 2.97 Å and 2 Ag at 2.93 and 2.94 Å [cuboctahedron]", "Al1": "9 Al at 2.79 to 2.88 Å and 3 Ag (1 at 2.85, 1 at 2.87 and 1 at 2.97 Å) [cuboctahedron]", "Al2": "3 Ag (1 at 2.77, 1 at 2.79 and 1 at 2.86 Å) and 9 Al at 2.82 to 2.89 Å [cuboctahedron]", "Al3": "4 Ag (2 at 2.82, 1 at 2.85 and 1 at 2.86 Å) and 8 Al at 2.82 to 2.90 Å [cuboctahedron]"}, "lowest_mixture_of_other_formulas": [{"formula": "AgAl", "space_group": "Pmmn", "share_of_atoms": 0.5, "formation_energy_eV_per_atom": -0.043, "structure_is_from": "Alexandria"}, {"formula": "Al", "share_of_atoms": 0.5}], "energy_above_that_mixture_meV_per_atom": 51}, "structure": {"cell": {"a": 4.837, "b": 4.974, "c": 6.436, "alpha": 104.67, "beta": 104.41, "gamma": 109.92}, "sites": [["Ag", "2i", 0.0673, 0.3169, 0.135], ["Al", "2i", 0.1895, 0.9393, 0.3789], ["Al", "2i", 0.314, 0.564, 0.6283], ["Al", "2i", 0.4368, 0.1867, 0.8731]], "relaxed_in": "r²SCAN", "before_relaxation": {"source": "a calculated one from the Alexandria database", "space_group": "P-1", "cell": {"a": 4.911, "b": 5.002, "c": 6.422, "alpha": 104.27, "beta": 105.31, "gamma": 107.94}, "sites": [["Ag", "2i", 0.0686, 0.3165, 0.1353], ["Al", "2i", 0.1889, 0.939, 0.3793], ["Al", "2i", 0.3095, 0.5599, 0.6253], ["Al", "2i", 0.4343, 0.1862, 0.8734]]}}, "notes_on_the_results": {"notes": ["DFT reaches this structure both by itself and after a learned potential has taken the relaxation's first steps. No distortion of lower symmetry was looked for, except any that an order of spins or orbitals brings, so the crystal may be unstable against one.", "The crystal's structure is within 0.1 Å of space group C2/c.", "Another structure of this formula, one from Alexandria in space group Pmmn, lies 45 meV per atom below the crystal. That structure has a formation energy of −0.015 eV per atom and 16.2 Å³ per atom, and is listed with 8 atoms in its primitive cell. On its own mesh of k-points, that structure's gap is zero in r²SCAN.", "No moments survive from a start with parallel spins."]}, "run_times": {"relaxation_and_ground_state": ["The learned potential PET-MAD, first guess at the structure, which DFT may not use (8 atoms): 12 s on 4 vCPUs (AMD EPYC).", "r²SCAN single point, 3 runs (8 atoms): from 10 s (80 k-points, spin-polarised) to 13 s (72 k-points, spin-polarised) on 4 vCPUs (Intel Xeon), summing to 33 s.", "r²SCAN single point (8 atoms, 245 k-points, spin-polarised, light settings): 10 s on 16 vCPUs (Intel Xeon).", "r²SCAN relaxation, 3 runs (8 atoms): from 6 s (120 k-points, 4 steps) to 52 s (336 k-points, 15 steps) on 16 vCPUs (Intel Xeon), summing to 1.8 min.", "r²SCAN single point with band energies (8 atoms, 378 k-points, bands at 944 k-points): 16 s on 16 vCPUs (Intel Xeon).", "Together these used 38 vCPU-minutes."]}}